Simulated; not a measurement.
{"formula": "Na3Ca2TaO6", "space_group": "C2/m", "property": "orbital make-up of the electronic states", "method": {"name": "r²SCAN, with Löwdin's projections of the states", "program": "our DFT code", "known_error": "In our tests on 61 crystals, our DFT code and VASP agreed within 0.05 eV on a centre and 1 point on a share nine times in ten, but another choice of orbitals often changes a share by 10 to 60% of itself, and typically moves a centre by 0.1 eV, or by 0.3 for an early metal's d and 0.7 for a metal's p."}, "notes": ["Our DFT code projects the states on free atoms' orbitals, made orthogonal by Löwdin's method, and our own script averages over energy, so counts and shares are approximate.", "A shell's centre is the mean energy of the middle 80% of its filled states, over all its element's atoms, and its marks are the means around their 10% and 90% points. Its count includes its share of the bonds, so a formally empty shell has one too.", "What a shell has below the lowest energy that is counted, as in the 2s bands of N, O and F, is left out, so its count can be short.", "Energies are from the valence-band top, and states are counted down to −12 eV. A shell may have gaps between its marks, so its centre is a mean and needn't be a level. Weight in a distant band can pull a mark far out, and the centre too.", "The shares of the highest filled and the lowest empty state are means over any states that are degenerate with them. Those within 0.3 eV can differ, since a flatter band nearby can outweigh that state.", "The rest of the states lies in shells that aren't named, such as most elements' outer s, or in no orbital, as between the atoms. Most metals' empty p shells aren't projected on, so their neighbours' counts and shares take in part of that weight.", "The empty d shell of Ca is projected on for the shares, and not for the counts.", "The d shell of Ca is wide enough to take in part of the neighbours' states, so its weight in the filled states can be too high.", "These states are calculated without spin–orbit coupling, which would split Ta 5d.", "The remaining notes are on the crystal's structure and ground state.", "In a wide-gap oxide of Ti, V, Nb, Ta, Mo or W, the gap in r²SCAN is typically 0 to 15% below the measured edge of absorption, by our tests."], "values": {"filled_shells": {"Ta 5d": {"electrons_per_atom": 2.4, "centre_eV": -2.83, "lower_mark_eV": -3.2, "upper_mark_eV": -2.4}, "O 2p": {"electrons_per_atom": 5.2, "centre_eV": -1.36, "lower_mark_eV": -3.0, "upper_mark_eV": -0.2}}, "shares_within_0.3_eV_of_the_valence_band_top_percent": {"O 2p": 96, "Ca 3d": 1, "the rest": 2}, "shares_within_0.3_eV_of_the_conduction_band_bottom_percent": {"Ta 5d": 55, "O 2p": 17, "Ca 3d": 14, "the rest": 14}, "shares_of_the_highest_filled_state_percent": {"O 2p": 98, "the rest": 2}, "shares_of_the_lowest_empty_state_percent": {"Ta 5d": 53, "Ca 3d": 18, "O 2p": 14, "the rest": 16}}, "structure": {"cell": {"a": 5.724, "b": 9.915, "c": 5.749, "beta": 109.67}, "sites": [["Na", "2a", 0, 0, 0], ["Na", "4g", 0, 0.3374, 0], ["Ca", "4h", 0, 0.1668, 0.5], ["Ta", "2d", 0, 0.5, 0.5], ["O", "4i", 0.2773, 0, 0.7057], ["O", "8j", 0.2161, 0.3541, 0.712]], "relaxed_in": "r²SCAN", "starting_structure": "a calculated one from the Alexandria database"}, "ground_state": {"method": "r²SCAN", "program": "our DFT code", "energy_above_hull_meV_per_atom": 8, "magnetic_order": "none"}, "notes_on_the_results": {"notes": ["The remaining notes are on the crystal's structure and ground state.", "The crystal lies 8 meV per atom above another structure of this formula, a measured one (COD 2011430) in space group Fddd."]}, "run_times": {"this_property": ["Our DFT code, r²SCAN single point with density of states, 2 runs (12 atoms, 180 k-points, 1,440-point k-mesh for the density of states): 12 to 22 s each on 16 vCPUs.", "Of these, the runs added for the analysis of the shells (methods run: r²SCAN) used 3.2 vCPU-minutes.", "Of these, the runs added for the analysis of the band edges (methods run: r²SCAN) used 5.9 vCPU-minutes.", "A calculation may also rest on runs that weren't added for it."]}}